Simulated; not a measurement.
{"formula": "PaPuN2Se", "space_group": "I4mm", "property": "relaxed structure and formation energy", "method": {"name": "r²SCAN", "program": "dft", "known_error": "On compounds of Pa to Cm in our tests, with or without rVV10, it missed over 50 measured formation enthalpies by 0.07 to 0.08 eV per atom and 147 volumes by 2.2% on average."}, "notes": ["A learned potential took the relaxation's first steps, and DFT finished it. No distortion of lower symmetry was looked for, except any that an order of spins or orbitals brings, so the crystal may be unstable against one.", "The values with spin–orbit coupling rest on a further run, with no atom moved and the spins started along c. All the others leave it out. With Pa to Cm we haven't tested the coupling's effect on the formation energy against measurement, and it can differ much between functionals and between programs.", "The hull is built from a list of measured and predicted phases of these elements, in the same method. Most of those were relaxed by a learned potential and then loosely by DFT, which in a few left the potential's cell as it was.", "In our tests the cohesive energies of Th to Cm missed by up to 1 eV per atom.", "The density takes Pu's mass number as 244.", "Our list of phases has no other structure of this formula, so none was compared.", "Few compounds of Pa have been made, so a missing competing phase is likelier than usual.", "A partly filled 5f shell has several states in r²SCAN, and a calculation can end in one that is up to 0.1 eV per atom above the lowest, with another gap and another ranking of the magnetic orders.", "The moments on plutonium are the spins alone, without the orbital moment, which opposes the spin and is usually as large or larger. The real moments on plutonium, and their order, may be quite different, or they may vanish. With five 5f electrons plutonium's real moment is about 1 μB at most, and with six it is zero, so a larger spin here doesn't mean a larger real moment.", "Protactinium and plutonium have no stable isotopes, so this crystal is radioactive.", "Its two gaps alone don't show whether spin–orbit coupling has inverted the bands.", "With spin–orbit coupling a gap in r²SCAN is usually too narrow, unless the bands are inverted, so it needn't be nearer the real one than the gap without.", "r²SCAN can choose the wrong magnetic order, or give one to a crystal that really has none."], "caution": "Some of these results are doubtful; see the notes after them.", "structure": {"cell": {"a": 3.892, "c": 12.227}, "sites": [["Pa", "2a", 0, 0, 0], ["Pu", "2a", 0, 0, 0.3101], ["N", "4b", 0, 0.5, 0.4168], ["Se", "2a", 0, 0, 0.6566]], "relaxed_in": "r²SCAN", "before_relaxation": {"source": "a calculated one from the Alexandria database", "space_group": "I4mm", "cell": {"a": 3.87, "c": 12.174}, "sites": [["Pa", "2a", 0, 0, 0], ["Pu", "2a", 0, 0, 0.3089], ["N", "4b", 0, 0.5, 0.4137], ["Se", "2a", 0, 0, 0.6571]]}}, "values": {"formation_energy_eV_per_atom": -1.926, "energy_above_hull_meV_per_atom": 0, "cohesive_energy_eV_per_atom": 6.27, "band_gap_eV": 0.29, "gap_is_direct": false, "least_direct_gap_eV": 0.43, "density_g_per_cm3": 10.44, "volume_Å3_per_atom": 18.52, "magnetic_order": "ferromagnetic", "kind_of_order_is_decided_in_this_method": false, "net_moment_μB_per_formula_unit": 5.0, "formation_energy_with_spin_orbit_eV_per_atom": -1.938, "band_gap_with_spin_orbit_eV": 0.14, "dimensions_of_bonding": 3, "is_polar": true, "nearest_neighbours_Å": {"Pa–N": 2.2, "Pu–N": 2.34, "Pu–Se": 3.33}, "neighbours": {"Pa": "4 N at 2.20 Å and 4 Se at 3.35 Å [PaN₄Se₄ square antiprism]", "Pu": "4 N at 2.34 Å and 4 Se at 3.33 Å [PuN₄Se₄ square antiprism]", "N": "2 Pa at 2.20 Å and 2 Pu at 2.34 Å", "Se": "4 Pu at 3.33 Å and 4 Pa at 3.35 Å"}, "shortest_distances_of_other_pairs_Å": {"Pa–Pu": 3.6, "Pa–Pa": 3.89, "Pu–Pu": 3.89}, "lowest_mixture_of_other_formulas": [{"formula": "Pa16N25", "space_group": "R3", "share_of_atoms": 0.4, "formation_energy_eV_per_atom": -1.964, "structure_is_by_analogy": true}, {"formula": "Pu3Se4", "space_group": "I-43d", "share_of_atoms": 0.29, "formation_energy_eV_per_atom": -2.002, "structure_is_from": "the Materials Project"}, {"formula": "Pu2N2Se", "space_group": "P-3m1", "share_of_atoms": 0.171, "formation_energy_eV_per_atom": -1.651, "structure_is_by_analogy": true}, {"formula": "Pa6PuN12", "space_group": "R-3", "share_of_atoms": 0.139, "formation_energy_eV_per_atom": -1.838, "structure_is_from": "Alexandria"}], "energy_above_that_mixture_meV_per_atom": -21}, "notes_on_the_results": {"notes": ["Through its 4 N and 4 Se, Pa shares faces with 4 Pa and 1 Pu, edges with 8 Pu, and corners with 4 Pa and 4 Pu. Through its 4 N and 4 Se, Pu shares faces with 1 Pa and 4 Pu, edges with 8 Pa, and corners with 4 Pa and 4 Pu.", "The formation energy is relative to tetragonal Pa, distorted δ-Pu (not its usual form, antiferromagnetic in r²SCAN, unlike the real metal), N₂ molecules and trigonal Se.", "The magnetic order is undecided, since an order that lay near or below parallel spins in rougher runs has no final run on this structure.", "A distortion to a lower symmetry strains the crystal by up to 2.0% and shifts atoms by up to 0.08 Å, which is averaged out in the structure that is given. Before that averaging, Pu has 4 N (1 at 2.30, 2 at 2.35 and 1 at 2.38 Å).", "The band gap is indirect, from a point near k = (0.33, 0.31, 0.7) to the zone-boundary point k = (0, 0, 1). Both edges of the gap belong to the majority spin. The least direct gap within one spin lies at a point near k = (0.07, 0, 0.7). r²SCAN puts the filled 5f levels of plutonium too high and the empty ones too low, so the real gap may be much wider than r²SCAN's. Here k is in the reciprocal axes of the conventional cell."]}, "run_times": {"relaxation_and_ground_state": ["The learned potential PET-OMat, first guess at the structure, which DFT may not use (5 atoms): 6 s on 4 vCPUs (AMD EPYC).", "r²SCAN single point, 16 runs (spin-polarised): from 19 s (5 atoms, 100 k-points) to 3.9 min (5 atoms, 400 k-points) on 4 vCPUs (Intel Xeon), summing to 18 min.", "r²SCAN single point, 7 runs (spin-polarised): from 55 s (10 atoms, 288 k-points, light settings) to 7.7 min (20 atoms, 120 k-points) on 16 vCPUs (Intel Xeon), summing to 22 min.", "r²SCAN relaxation (5 atoms, 400 k-points, spin-polarised, 9 steps): 3.4 min on 4 vCPUs (Intel Xeon).", "r²SCAN relaxation (20 atoms, 64 k-points, spin-polarised, 13 steps): 58 min on 32 vCPUs (Intel Xeon).", "r²SCAN relaxation, 6 runs (spin-polarised): from 58 s (10 atoms, 120 k-points, 6 steps) to 5.5 min (10 atoms, 225 k-points, 13 steps) on 16 vCPUs (Intel Xeon), summing to 21 min.", "r²SCAN relaxation, with its SCF unconverged (20 atoms, 64 k-points, spin-polarised): 4.2 min on 16 vCPUs (Intel Xeon).", "r²SCAN single point with band energies (5 atoms, 400 k-points, bands at 342 k-points, spin-polarised): 2.0 min on 16 vCPUs (Intel Xeon).", "r²SCAN single point with band energies, 2 runs (5 atoms, spin-polarised): 1.7 min (135 k-points, bands at 16 k-points) and 4.0 min (400 k-points, bands at 61 k-points) on 4 vCPUs (Intel Xeon).", "r²SCAN+SOC single point with band energies (5 atoms, 135 k-points, bands at 16 k-points): 4.5 min on 4 vCPUs (Intel Xeon).", "r²SCAN+SOC single point with band energies (5 atoms, 135 k-points, with a search for the band edges over many further k-points): 3.3 min on 16 vCPUs (Intel Xeon).", "Together these used 47 vCPU-hours."]}}